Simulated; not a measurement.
{"formula": "WNi8Pt3", "space_group": "Pm", "property": "magnetic ground state among collinear orders", "method": {"name": "r²SCAN", "program": "dft", "known_error": "On metals of V to Ni other than oxides and halides in our tests, it told rightly whether a magnet has a net moment or is an antiferromagnet in 82 of 96, made strong magnets' net moments 14% too large on average, and gave moments to 13 of 22 that have no magnetic order. Its competing phases and elements may have used any of our builds. Put on one zero, their energies agreed within 0.13 meV per atom in nine of ten, but about one magnetic run in fifty ended in another state."}, "notes": ["The moments are spins alone, and a site's is that within a sphere whose radius is about 0.4 of its atom's shortest bond.", "A label such as Ni1 counts that element's sites, in the structure's order.", "The values with spin–orbit coupling rest on a further run, with no atom moved and the spins started along c. All the others leave it out.", "Moments that are too large can reverse the polarisation's sign, as they do in iron.", "In our tests r²SCAN made most magnetic metals' net moments too large, a few by over half. A weak moment can be several times too large, and even a large one may not be real."], "caution": "Some of these results are doubtful; see the notes after them.", "structure": {"cell": {"a": 5.183, "b": 2.653, "c": 10.8, "beta": 91.06}, "sites": [["W", "1a", 0, 0, 0], ["Ni", "1a", 0.0138, 0, 0.6498], ["Ni", "1a", 0.0171, 0, 0.3366], ["Ni", "1a", 0.4932, 0, 0.3407], ["Ni", "1a", 0.5008, 0, 0.0007], ["Ni", "1b", 0.2494, 0.5, 0.488], ["Ni", "1b", 0.2567, 0.5, 0.1694], ["Ni", "1b", 0.748, 0.5, 0.8318], ["Ni", "1b", 0.7729, 0.5, 0.4842], ["Pt", "1a", 0.5253, 0, 0.645], ["Pt", "1b", 0.2522, 0.5, 0.8269], ["Pt", "1b", 0.7465, 0.5, 0.1747]], "relaxed_in": "r²SCAN", "starting_structure": "a calculated one from the Alexandria database"}, "values": {"magnetic_order": "ferromagnetic", "kind_of_order_is_decided_in_this_method": false, "net_moment_μB_per_formula_unit": 5.7, "magnetisation_T": 0.45, "site_moments_μB": {"Ni1": 0.9, "Ni2": 0.85, "Ni3": 0.83, "Ni4": 0.54, "Ni5": 0.86, "Ni6": 0.49, "Ni7": 0.41, "Ni8": 0.88, "Pt1": 0.21, "Pt2": 0.11, "Pt3": 0.15}, "spin_polarisation_at_fermi_level_percent": -49, "with_spin_orbit": {"sizes_of_spin_moments_μB": {"Ni": {"from": 0.38, "to": 0.89}, "Pt": 0.14}, "net_spin_moment_μB_per_formula_unit": 5.53}, "without_it_on_the_same_k_points": {"sizes_of_spin_moments_μB": {"Ni": {"from": 0.38, "to": 0.91}, "Pt": 0.15}, "net_spin_moment_μB_per_formula_unit": 5.58}, "list_of_orders": [{"order": "parallel spins", "energy_meV_per_magnetic_atom": 0}, {"order": "spins opposed in none of the Ni2–Ni5 pairs at 2.41 Å and all of the Ni4–Ni6 pairs at 2.60 Å", "energy_meV_per_magnetic_atom": 1.3}, {"order": "spins opposed in half of the Ni2–Ni5 pairs at 2.41 Å (0.4 to 0.8 μB on only 5/8 of the Ni)", "energy_meV_per_magnetic_atom": 64}]}, "ground_state": {"method": "r²SCAN", "program": "dft", "energy_above_hull_meV_per_atom": 85}, "notes_on_the_results": {"notes": ["By their coarse meshes of k-points, the list's energies can be several meV off.", "The polarisation is averaged over about 0.1 eV, and is negative since it favours the minority spin.", "The magnetic order is undecided, since the lowest states are too close to rank with confidence. One of them has opposed spins and no net moment, and the values are for another.", "This is the lowest state found from 15 collinear starts. The list's distances and energies, per magnetic atom, are from rougher runs with fewer k-points, on the structure relaxed from parallel spins. With the two compared states relaxed and with the full k-points, the best other state lies 1.4 meV per magnetic atom higher. The list leaves out the state without moments, which lies at +93. The atoms that count as magnetic here are 7/8 of the Ni."]}}